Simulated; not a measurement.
{"formula": "RhBi2", "space_group": "C2/m", "property": "optical response and colour of a metal", "method": {"name": "r²SCAN+rVV10", "program": "dft", "known_error": "In our tests on 21 metals, its reflectance near 633 nm missed the measured one by 4 percentage points in the median, but by 19 to 28 in copper, TiN and AuAl₂, and in an earlier test by 38 in VN."}, "notes": ["The spectrum is that of independent particles, without local fields or spin–orbit coupling. The free electrons' damping isn't calculated, but taken as 0.1 eV. The transitions between bands are smeared by 0.1 eV, and their lifetimes, which would smooth peaks and dips, are left out.", "A reflectance is a flat surface's at normal incidence, and the colour is that of its mirror reflection in daylight. They and ε are means over polarisations. The film is free-standing and has that mean ε, and the sunlight is AM1.5G. The sphere is far smaller than the wavelength, and a value for a range is a mean over photon energy.", "Local fields would change ε most for light polarised perpendicular to its layers.", "The lowest plasmon is taken as the first energy at which ε₁ rises through zero with an ε₂ under 2, or under 5 if that zero is sharp. The strongest peak of energy loss can lie far higher. Over 8 eV ε₁ often grazes zero, so the plasmon can be many eV wide, and another zero could have counted. Its energy hasn't been tested against measurement."], "structure": {"cell": {"a": 12.789, "b": 4.2, "c": 5.758, "beta": 104.36}, "sites": [["Rh", "4i", 0.2311, 0, 0.3251], ["Bi", "4i", 0.1567, 0, 0.8227], ["Bi", "4i", 0.4105, 0, 0.6997]], "relaxed_in": "r²SCAN+rVV10", "starting_structure": "a calculated one from the Alexandria database"}, "values": {"unscreened_plasma_energy_of_free_electrons_eV": 4.35, "least_unscreened_plasma_energy_over_polarisations_eV": 3.75, "polarisation_of_plasmon_and_onset": "in the direction in which the crystal conducts best", "lowest_plasmon_eV": 16.83, "interband_onset_eV": null, "reflectance_percent": {"450 nm": 54, "550 nm": 57, "633 nm": 58, "650 nm": 58}, "permittivity_at_633_nm": {"ε1": 0.15, "ε2": 27}, "interband_ε2": {"0.5 eV": 50, "0.75 eV": 37, "1 eV": 35, "1.25 eV": 25, "1.5 eV": 25, "2 eV": 26, "3 eV": 17, "5 eV": 8.2}, "colour_CIELAB": {"L*": 80, "a*": 1, "b*": 3, "C*": 3}, "sunlight_absorbed_by_an_opaque_piece_percent": 41, "daylight_through_a_10_nm_film_percent": 19, "width_of_hyperbolic_range_eV": 0.0, "absorption_of_a_small_sphere_in_water_um2_per_um3": {"400 to 700 nm": 13, "700 to 1350 nm": 4.8}, "mean_interband_ε2_from_800_to_2500_nm": 33}, "ground_state": {"method": "r²SCAN+rVV10", "program": "dft", "energy_above_hull_meV_per_atom": 56, "magnetic_order": "none"}, "notes_on_the_results": {"notes": ["The free electrons' plasma energy is 4.35 eV (4.8 along b, 4.4 at 5° from a and 3.7 nearly perpendicular to the ab plane). The plasmon is given for light polarised in the direction in which the crystal conducts best. That polarisation's ε₁ first rises through zero at 1.32 eV, but with an ε₂ of 25 that is too damped to count as a plasmon. The lowest zero that is sharp, or has little loss, is the plasmon at 16.83 eV.", "For light polarised in the direction in which the crystal conducts best, the ε₂ of the transitions between bands is already over 1 at 0.3 eV, the lowest energy that is looked at, so no onset is given. A clear window, in which it stays under 1 just above the plasmon, is looked for only where the plasmon lies under 5 eV.", "At 633 nm, by axis, ε is −1.3 + 25i at 18° from a, −0.13 + 28i at 32° from c and 1.9 + 28i along b. Depending on the polarisation, the reflectance runs from 57 to 60%, a contrast of 3 points.", "The absorption of a small sphere of it in water has no strong, clear peak between 0.5 and 5 eV, but rises to 63 μm² per μm³ by 5 eV. The sphere's plasmon needs ε₁ near −3.5 and a small ε₂.", "From 1.07 eV to 1.36 eV, ε₁ is negative for one polarisation and positive for another, and that is the widest of several such stretches. But to count as hyperbolic it has to be larger in size than ε₂ in both, and no such range is 0.05 eV wide. Within that stretch it comes nearest at 1.23 eV, where ε is −5.1 + 28i at 39° from a and 4.9 + 26i at 24° from c.", "The remaining notes are on the crystal's structure and ground state.", "The crystal lies 56 meV per atom above another structure of this formula, a measured one (COD 1540264) in space group P2_1/c."]}, "run_times": {"this_property": ["r²SCAN+rVV10 single point with independent-particle optics (6 atoms, 432 k-points, 100 bands, k·p interpolation between the k-points): 2.9 min on 4 vCPUs (Intel Xeon)."]}}